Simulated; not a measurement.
{"formula": "HfGeMoO6", "space_group": "P4_2nm", "property": "a calculation that gave no result", "of": {"calculation": "magnetocrystalline anisotropy", "settings": {"functional": "r2SCAN", "self-consistent": false}}, "method": {"name": "magnetocrystalline anisotropy, for the crystal as relaxed in r²SCAN+U (U = 2.7 eV on Mo)", "program": "dft"}, "notes": ["The remaining notes are on the crystal's structure and ground state.", "The gap in r²SCAN+U may be too narrow, but a U on Mo or W can also open a gap in a crystal that is really a metal.", "r²SCAN+U can choose the wrong magnetic order, or give one to a crystal that really has none."], "structure": {"cell": {"a": 4.65, "c": 9.259}, "sites": [["Hf", "2a", 0, 0, 0], ["Ge", "2a", 0, 0, 0.3376], ["Mo", "2a", 0, 0, 0.6715], ["O", "4c", 0.1868, 0.1868, 0.4942], ["O", "4c", 0.1936, 0.1936, 0.1813], ["O", "4c", 0.2117, 0.2117, 0.8365]], "relaxed_in": "r²SCAN+U (U = 2.7 eV on Mo)", "starting_structure": "a calculated one from the Alexandria database"}, "ground_state": {"method": "r²SCAN+U", "program": "dft", "energy_above_hull_meV_per_atom": 80, "magnetic_order": "antiferromagnetic"}, "notes_on_the_results": {"notes": ["The anisotropy is not settled, since the spins' response to spin–orbit coupling could not be solved in second variation. Self-consistent runs, which don't need that response, weren't made."]}, "run_times": {"this_calculation": ["r²SCAN single point with force-theorem magnetic anisotropy, stopped by an error (36 atoms, 32 k-points, spin-polarised): 77 s on 16 vCPUs (AMD EPYC).", "r²SCAN single point (36 atoms, 32 k-points, spin-polarised): 78 s on 4 vCPUs (AMD EPYC).", "pymatgen, Ewald sums of magnetic dipoles: 1 s on 4 vCPUs (AMD EPYC).", "Together these used 26 vCPU-minutes."]}}